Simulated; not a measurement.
{"formula": "Sr2Ir2Zn", "space_group": "Immm", "property": "orbital make-up of the electronic states", "method": {"name": "r²SCAN, with Löwdin's projections of the states", "program": "our DFT code", "known_error": "In our tests on 61 crystals, our DFT code and VASP agreed within 0.05 eV on a centre and 1 point on a share nine times in ten, but another choice of orbitals often changes a share by 10 to 60% of itself, and typically moves a centre by 0.1 eV, or by 0.3 for an early metal's d and 0.7 for a metal's p."}, "notes": ["Our DFT code projects the states on free atoms' orbitals, made orthogonal by Löwdin's method, and our own script averages over energy, so counts and shares are approximate.", "A shell's centre is the mean energy of the middle 80% of its filled states, over all its element's atoms, and its marks are the means around their 10% and 90% points. Its count includes its share of the bonds, so a formally empty shell has one too.", "In our tests against measurement (in arXiv:1505.05245 and arXiv:2007.11150), r²SCAN put the d states of Zn and Cd 1.6 to 3.2 eV too high.", "Energies are from the Fermi level, and states are counted down to −12 eV, or −17 for Zn 3d. A shell may have gaps between its marks, so its centre is a mean and needn't be a level. Weight in a distant band can pull a mark far out, and the centre too.", "Densities of states are of both spins, and are converged to about 5%, except beside narrow peaks and in dips. Those at the Fermi level are averaged over about 0.1 eV, so beside a steep edge they take in its tail.", "The rest of the states lies in shells that aren't named, such as most elements' outer s, or in no orbital, as between the atoms. Most metals' empty p shells aren't projected on, so their neighbours' counts and shares take in part of that weight.", "The empty d shell of Sr is projected on for the shares, and not for the counts.", "The d shell of Sr is wide enough to take in part of the neighbours' states, so its weight at the Fermi level can be too high.", "These states are calculated without spin–orbit coupling, which would split Ir 5d.", "The remaining notes are on the crystal's structure and ground state.", "The magnetic orders were compared without spin–orbit coupling, which is strong on Ir, and can change which is lowest."], "caution": "The crystal's structure or ground state is in some doubt; see the notes after the results.", "values": {"filled_shells": {"Ir 5d": {"electrons_per_atom": 8.5, "centre_eV": -2.39, "lower_mark_eV": -4.0, "upper_mark_eV": -1.0}, "Zn 3d": {"electrons_per_atom": 10.0, "centre_eV": -7.31, "lower_mark_eV": -7.5, "upper_mark_eV": -7.1}}, "states_at_the_fermi_level_per_eV_per_atom": 0.45, "mean_states_per_eV_per_atom_in_ranges_from_the_fermi_level": {"−1.5 to 0 eV": 0.54, "−0.3 to 0 eV": 0.54, "0 to 0.3 eV": 0.45, "0 to 1.5 eV": 0.63}, "shares_at_the_fermi_level_percent": {"Ir 5d": 51, "Sr 4d": 21, "Zn 3d": 1, "the rest": 28}, "states_at_the_fermi_level_per_eV_per_atom_of_its_element": {"Sr 4d": 0.23, "Ir 5d": 0.58, "Zn 3d": 0.015}}, "structure": {"cell": {"a": 4.42, "b": 5.356, "c": 9.619}, "sites": [["Sr", "4i", 0, 0, 0.3052], ["Ir", "4g", 0, 0.2609, 0], ["Zn", "2b", 0, 0.5, 0.5]], "relaxed_in": "r²SCAN", "starting_structure": "a calculated one from the Alexandria database"}, "ground_state": {"method": "r²SCAN", "program": "our DFT code", "energy_above_hull_meV_per_atom": 14, "magnetic_order": "ferromagnetic", "kind_of_order_is_decided_in_this_method": false}, "notes_on_the_results": {"notes": ["Within 1.5 eV of the Fermi level the density of states, per eV and atom and averaged over about 0.1 eV, is highest (1.08) at the lower end of that range. Within 1.5 eV of the Fermi level it is lowest (0.42) at −0.75 eV.", "The remaining notes are on the crystal's structure and ground state.", "The magnetic order is undecided, since the lowest states are too close to rank with confidence. DFT often gives a metal weak moments that the real one lacks, so this one's may not be real.", "Spin–orbit coupling takes the ground state's largest spin moment from 0.40 to 0.19 μB."]}, "run_times": {"this_property": ["Our DFT code, r²SCAN single point with density of states, 2 runs (5 atoms, 9×9×9 k-mesh, 16×16×16 k-mesh for the density of states, spin-polarised): 38 to 40 s each on 16 vCPUs (AMD EPYC).", "Of these, the runs added for the analysis of the shells (methods run: r²SCAN) used 10 vCPU-minutes.", "Of these, the runs added for the analysis of the Fermi level (methods run: r²SCAN) used 11 vCPU-minutes.", "A calculation may also rest on runs that weren't added for it."]}}